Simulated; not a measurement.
{"formula": "Er6NiI10", "space_group": "P-1", "property": "orbital make-up of the electronic states", "method": {"name": "r²SCAN+rVV10, with Löwdin's projections of the states", "program": "our DFT code", "known_error": "In our tests on 61 crystals, our DFT code and VASP agreed within 0.05 eV on a centre and 1 point on a share nine times in ten, but another choice of orbitals often changes a share by 10 to 60% of itself, and typically moves a centre by 0.1 eV, or by 0.3 for an early metal's d and 0.7 for a metal's p."}, "notes": ["Our DFT code projects the states on free atoms' orbitals, made orthogonal by Löwdin's method, and our own script averages over energy, so counts and shares are approximate.", "A shell's centre is the mean energy of the middle 80% of its filled states, over all its element's atoms, and its marks are the means around their 10% and 90% points. Its count includes its share of the bonds, so a formally empty shell has one too.", "Energies are from the valence-band top, and states are counted down to −12 eV, or −17 for Er 5d and I 5p. A shell may have gaps between its marks, so its centre is a mean and needn't be a level. Weight in a distant band can pull a mark far out, and the centre too.", "The shares of the highest filled and the lowest empty state are means over any states that are degenerate with them. Those within 0.3 eV can differ, since a flatter band nearby can outweigh that state.", "The rest of the states lies in shells that aren't named, such as most elements' outer s, or in no orbital, as between the atoms. Most metals' empty p shells aren't projected on, so their neighbours' counts and shares take in part of that weight.", "The d shell of Er is wide enough to take in part of the neighbours' states, so its weight in the filled states can be too high.", "These states are calculated without spin–orbit coupling, which would split I 5p.", "The remaining notes are on the crystal's structure and ground state.", "Er is calculated as trivalent, with its 4f electrons held in the core, so their moment and levels are left out. Its PAW file is pslibrary's, regenerated with an added f projector that was set by agreement with VASP.", "The ground state's values with spin–orbit coupling are our DFT code's without it, plus the changes that VASP finds in r²SCAN, since our DFT code can't add it with our PAW files that hold 4f electrons in the core."], "caution": "The crystal's structure or ground state is in some doubt; see the notes after the results.", "values": {"filled_shells": {"Er 5d": {"electrons_per_atom": 2.0, "centre_eV": null, "lower_mark_eV": null, "upper_mark_eV": -0.2}, "Ni 3d": {"electrons_per_atom": 8.6, "centre_eV": -2.37, "lower_mark_eV": -2.5, "upper_mark_eV": -2.3}, "I 5p": {"electrons_per_atom": 5.3, "centre_eV": -3.95, "lower_mark_eV": -5.4, "upper_mark_eV": -2.7}}, "shares_within_0.3_eV_of_the_valence_band_top_percent": {"Er 5d": 67, "I 5p": 12, "the rest": 21}, "shares_within_0.3_eV_of_the_conduction_band_bottom_percent": {"Er 5d": 75, "Ni 3d": 14, "I 5p": 5, "the rest": 6}, "shares_of_the_highest_filled_state_percent": {"Er 5d": 65, "I 5p": 14, "the rest": 21}, "shares_of_the_lowest_empty_state_percent": {"Er 5d": 75, "Ni 3d": 15, "I 5p": 3, "the rest": 6}}, "structure": {"cell": {"a": 7.492, "b": 9.408, "c": 9.416, "alpha": 107.38, "beta": 97.07, "gamma": 104.99}, "sites": [["Er", "2i", 0.0286, 0.7184, 0.9153], ["Er", "2i", 0.1114, 0.0388, 0.7622], ["Er", "2i", 0.3432, 0.1226, 0.1625], ["Ni", "1a", 0, 0, 0], ["I", "2i", 0.0874, 0.3745, 0.8147], ["I", "2i", 0.2182, 0.7359, 0.6456], ["I", "2i", 0.2671, 0.0907, 0.4681], ["I", "2i", 0.3612, 0.4596, 0.277], ["I", "2i", 0.452, 0.8103, 0.0948]], "relaxed_in": "r²SCAN+rVV10", "starting_structure": "a calculated one from the Materials Project"}, "ground_state": {"method": "r²SCAN+rVV10", "program": "our DFT code", "energy_above_hull_meV_per_atom": 0, "magnetic_order_without_4f_moments": "none"}, "notes_on_the_results": {"notes": ["Part of Er 5d lies far down, among the s bands, which pull its lower mark down to −8.8 eV, and can pull its centre too, which comes out at −2.78 eV, so neither is given as a value.", "The remaining notes are on the crystal's structure and ground state.", "At its size, the gap in r²SCAN+rVV10 is typically 20 to 40% too narrow, by our tests, and can be under half the real one."]}, "run_times": {"this_property": ["Our DFT code, r²SCAN+rVV10 single point with density of states (17 atoms, 4×4×4 k-mesh, 392-point k-mesh for the density of states): 3.2 min on 16 vCPUs (AMD EPYC)."]}}